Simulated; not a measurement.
{"formula": "Cs3CuBr5", "space_group": "Ibam", "property": "magnetic ground state among collinear orders", "method": {"name": "r²SCAN+rVV10", "program": "dft", "known_error": "On insulators without a U in our tests, it told rightly whether a magnet has a net moment or is an antiferromagnet in 124 of 135, missed measured ordered moments by 0.4 μB on average, and gave an order to 9 of 22 that really have none. Its competing phases and elements may have used any of our builds. Put on one zero, their energies agreed within 0.13 meV per atom in nine of ten, but about one magnetic run in fifty ended in another state."}, "notes": ["The moments are spins alone, and a site's is that within a sphere whose radius is about 0.4 of its atom's shortest bond.", "A label such as Br2 counts that element's sites, in the structure's order.", "Without a U, the gap in r²SCAN+rVV10 of a compound with moments on an open d shell can be several times too narrow."], "caution": "Some of these results are doubtful; see the notes after them.", "values": {"magnetic_order": "ferromagnetic", "kind_of_order_is_decided_in_this_method": false, "net_moment_μB_per_formula_unit": 1.0, "magnetisation_T": 0.034, "site_moments_μB": {"Cu": 0.53, "Br2": 0.07}, "list_of_orders_from_another_structure_or_filling": [{"order": "spins opposed in half of the Cu–Cu pairs at 6.67 Å and none at 7.63 Å", "energy_meV_per_magnetic_atom": -0.1}, {"order": "spins opposed in all of the Cu–Cu pairs at 6.67 Å and all at 7.63 Å", "energy_meV_per_magnetic_atom": -0.1}, {"order": "spins opposed in none of the Cu–Cu pairs at 6.67 Å and all at 7.63 Å", "energy_meV_per_magnetic_atom": -0.1}, {"order": "parallel spins", "energy_meV_per_magnetic_atom": 0}]}, "structure": {"cell": {"a": 9.321, "b": 9.536, "c": 15.259}, "sites": [["Cs", "4a", 0, 0, 0.25], ["Cs", "8j", 0.163, 0.343, 0], ["Cu", "4b", 0.5, 0, 0.25], ["Br", "4c", 0, 0, 0], ["Br", "16k", 0.1281, 0.3477, 0.3453]], "relaxed_in": "r²SCAN+rVV10", "starting_structure": "a calculated one from the Alexandria database"}, "ground_state": {"method": "r²SCAN+rVV10", "program": "dft", "energy_above_hull_meV_per_atom": 22}, "notes_on_the_results": {"notes": ["By their coarse meshes of k-points, the list's energies can be several meV off.", "The runs in the list of orders had another structure, spin state or filling of the orbitals than the ground state, so their energies don't measure the coupling of its spins.", "The lowest orders that were compared lie within 1 meV per magnetic atom of each other, so in this method the crystal would order only below about 10 K, if at all, unless other pairs of spins couple more strongly.", "The crystal's relaxation began in space group I4/mcm with 18 atoms in the primitive cell, and didn't keep that symmetry.", "The magnetic order is undecided, since the lowest states are too close to rank with confidence. One of them has opposed spins and no net moment, and the values are for another.", "This is the lowest state found from 16 collinear starts. The list's distances and energies, per Cu, are from rougher runs with fewer k-points, on one structure close to the final one. With the two compared states relaxed and with the full k-points, the best other state (spins opposed in all of the pairs at 6.67 Å and all at 7.63 Å) lies 0.1 meV per Cu higher. The gap depends on the order: in r²SCAN+rVV10 and on the same k-points, another state, with opposed spins and no net moment, has a gap that is 0.06 eV wider. The list leaves out further states, from +0.1 up.", "The starting structure's symmetry leaves electrons in a partly filled degenerate level, so strains that split it were tried too, and led to this state.", "Parallel spins gain 133 meV per Cu on leaving the crystal's symmetry, under which the electrons share a degenerate level's orbitals equally. That comes from filling some of those orbitals rather than others, together with the distortion, and mostly from the filling if the atoms hardly move."]}}